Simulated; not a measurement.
{"formula": "HfB2", "space_group": "P6/mmm", "property": "relaxed structure and ground state", "method": {"name": "LAK", "program": "VASP 6.6.1", "in_general": "The crystal is relaxed with density functional theory in VASP, a plane-wave PAW code, using LAK, a meta-GGA functional, with spin. DFT starts from a learned potential's guess (PET-MAD or PET-OMat) where that lies near the starting structure, and from the starting structure too where the guess goes far. A few collinear magnetic orders are tried wherever a moment survives, and the relaxation keeps the starting symmetry unless such an order lowers it. All this is at 0 K, for perfectly ordered crystals, without zero-point energy, spin–orbit coupling, a Hubbard U or long-range dispersion forces. VASP gives the energies, forces and stresses, and our own optimiser moves the atoms and the cell, with the stress corrected for the finite cutoff."}, "structure": {"cell": {"a": 3.151, "c": 3.508}, "sites": [["Hf", "1a", 0, 0, 0], ["B", "2d", "1/3", "2/3", 0.5]], "relaxed_in": "LAK", "starting_structure": "a measured one from the Crystallography Open Database", "before_relaxation": {"space_group": "P6/mmm", "cell": {"a": 3.14, "c": 3.48}, "sites": [["Hf", "1a", 0, 0, 0], ["B", "2d", "1/3", "2/3", 0.5]]}}, "values": {"volume_Å3_per_atom": 10.06, "density_g_per_cm3": 11.01, "formation_energy_eV_per_atom": -1.03, "band_gap_eV": 0.0, "magnetic_order": "none"}, "measured": ["Measured at an unlisted temperature: a = 3.140 Å and c = 3.480 Å (Holleck, Journal of Nuclear Materials, 1967; COD 1510711). The relaxed volume is 1.5% larger."], "notes_on_the_results": {"notes": ["Relaxed HfB₂: space group P6/mmm, 3 atoms in the primitive cell, 10.06 Å³ per atom, 11.01 g/cm³", "Neighbours: Hf has 12 B at 2.53 Å and 8 Hf (6 at 3.15 and 2 at 3.51 Å). B has 3 B at 1.82 Å and 6 Hf at 2.53 Å.", "Formation energy: −1.030 eV per atom, from hcp Hf (space group P6_3/mmc) and α-rhombohedral B (space group R-3m).", "Magnetism: no moments. No lower state came from starting with parallel spins.", "Band gap (LAK): none, so it is a metal. Its electrons could fill whole bands, but these overlap the next by at least 1.58 eV. The density of states at the Fermi level, averaged over about 0.1 eV, is 0.09 per eV per atom."]}, "run_times": {"this_calculation": ["VASP, LAK single point, 3 runs (3 atoms, light settings): from 19 s (900 k-points) to 73 s (900 k-points, spin-polarised) on 4 vCPUs (AMD EPYC), summing to 2.5 min.", "The learned potential PET-OMat, finite-difference Hessian to precondition DFT's relaxation, 2 runs (3 atoms): 7 to 8 s each on 4 vCPUs (AMD EPYC).", "VASP, LAK relaxation, 2 runs (3 atoms, 3 steps): 59 s (900 k-points) and 1.9 min (4,335 k-points) on 4 vCPUs (AMD EPYC).", "VASP, LAK single point with band energies (3 atoms, 1,617 k-points, bands at 288 k-points): 63 s on 4 vCPUs (AMD EPYC).", "Together these used 27 vCPU-minutes."]}}